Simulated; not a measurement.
{"formula": "NiCr2S4", "space_group": "Fd-3m", "property": "plasma frequency and Fermi velocity", "method": {"name": "r²SCAN", "program": "The DFT code and BoltzTraP2 26.3.1", "known_error": "In our tests on 28 metals, its plasma frequencies missed the measured ones by 13% in the median and were mostly too high, most of all in the magnets Fe and FeSn, at 1.7 and 2.6 times the measured."}, "notes": ["BoltzTraP2 interpolated the bands from 220 irreducible k-points. The sums over the Fermi surface are at 300 K, without spin–orbit coupling. The plasma frequency is Drude's, unscreened. All electrons are taken to have one mean free path λ, which isn't calculated. Correlations that make electrons heavier are left out.", "These are the figures of the magnetic order that is given, and can change much with that order.", "The remaining notes are on the crystal's structure and ground state.", "Without a U, r²SCAN can turn an insulating sulfide or selenide with moments into a metal, as r²SCAN did GaV₄S₈ in our tests, though most such metals had no gap in HSE06 either.", "r²SCAN can give a metal moments that are too large, or that the real one lacks, and can choose the wrong order."], "caution": "The crystal's structure or ground state is in some doubt; see the notes after the results.", "structure": {"origin_choice": 2, "cell": {"a": 9.797}, "sites": [["Ni", "8a", 0.125, 0.125, 0.125], ["Cr", "16d", 0.5, 0.5, 0.5], ["S", "32e", 0.2562, 0.2562, 0.2562]], "relaxed_in": "r²SCAN", "starting_structure": "a calculated one from the Alexandria database"}, "values": {"plasma_frequency_eV": 2.08, "rms_fermi_velocity_1e5_m_per_s": 2.09, "resistivity_times_mean_free_path_1e-16_ohm_m2": 26.8, "spin_polarisation_of_current_percent": 96}, "ground_state": {"method": "r²SCAN", "program": "dft", "energy_above_hull_meV_per_atom": 11, "magnetic_order": "ferrimagnetic"}, "notes_on_the_results": {"notes": ["The mean plasma frequency is 2.06 eV for the majority spin and 0.30 eV for the minority spin, which add in squares. In these sums the two spins have 0.62 and 0.02 states per eV and atom, with root-mean-square velocities of 2.10 and 1.91 × 10⁵ m/s. With one relaxation time, the current's spin polarisation is 96%, in favour of the majority spin.", "The remaining notes are on the crystal's structure and ground state.", "The crystal lies 11 meV per atom above another structure of this formula, one from our own calculations in space group I4_1md."]}, "run_times": {"this_property": ["r²SCAN single point with band energies, 7 runs (14 atoms, 432 k-points, spin-polarised): from 8 s (bands at 20 k-points) to 1.9 min (bands at 320 k-points) on 16 vCPUs, summing to 5.3 min.", "BoltzTraP2, band interpolation and Boltzmann transport, 4 runs (14 atoms, 11 bands): from 4 s (20 irreducible k-points) to 5 s (220 irreducible k-points) on 4 vCPUs (AMD EPYC), summing to 18 s.", "Together these used 86 vCPU-minutes."]}}